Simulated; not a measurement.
{"formula": "C10H8AgClN2", "space_group": "C2/c", "property": "Bader charges", "method": {"name": "r²SCAN+rVV10, with Bader's analysis of the density", "program": "our DFT code", "known_error": "In our tests on over 100 crystals, our DFT code's and VASP's mean charges of an element differed by 0.01 e in the median, and by about 0.3 e at most, in perchlorates, where our DFT code's match a calculation with all the electrons."}, "notes": ["Sites are numbered by element in the order of the structure's list, and are given only where an element's atoms differ by 0.05 e or more.", "A Bader charge is not an oxidation state: in a salt it's usually smaller, and in an alloy it also counts how the atoms share the space.", "Our own script averages the atoms' charges, and gives any maximum of the density on a bond between two like atoms of a non-metal or metalloid to those atoms.", "The remaining notes are on the crystal's structure and ground state.", "r²SCAN+rVV10 puts Cu's and Ag's filled d levels too high, so such a compound's gap is typically 0.6 to 1.1 eV too narrow, and can close."], "values": {"mean_charges_e": {"Ag": 0.61, "C": 0.19, "N": -1.29, "H": 0.09, "Cl": -0.71}, "charges_of_unlike_sites_e": {"C1": -0.02, "C2": -0.04, "C3": -0.03, "C4": 0.53, "C5": 0.53, "H1": 0.06, "H2": 0.09, "H3": 0.11, "H4": 0.11}, "mean_basin_volumes_Å3": {"Ag": 21.0, "C": 10.1, "N": 12.6, "H": 5.8, "Cl": 29.1}}, "structure": {"cell": {"a": 12.827, "b": 13.328, "c": 5.833, "beta": 116.54}, "sites": [["Ag", "4e", 0, 0.0822, 0.25], ["C", "8f", 0.064, 0.3648, 0.3128], ["C", "8f", 0.1256, 0.3988, 0.1821], ["C", "8f", 0.1285, 0.3368, 0.5687], ["C", "8f", 0.2458, 0.4059, 0.3103], ["C", "8f", 0.2487, 0.3467, 0.6828], ["N", "8f", 0.1929, 0.1186, 0.4422], ["H", "8f", 0.0803, 0.4229, -0.0158], ["H", "8f", 0.086, 0.3039, 0.6749], ["H", "8f", 0.198, 0.1729, 0.1178], ["H", "8f", 0.2034, 0.068, 0.7849], ["Cl", "4e", 0, 0.8798, 0.25]], "relaxed_in": "r²SCAN+rVV10", "starting_structure": "a measured one from the Crystallography Open Database"}, "ground_state": {"method": "r²SCAN+rVV10", "program": "our DFT code", "energy_above_hull_meV_per_atom": 236, "magnetic_order": "none"}, "run_times": {"this_property": ["Our DFT code, r²SCAN+rVV10 single point with Bader charges (44 atoms, 90 k-points): 36 s on 16 vCPUs (Intel Xeon)."]}}